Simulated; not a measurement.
{"property": "formation energy and charge levels of a defect in a 2D semiconductor or insulator", "host": "monolayer HfS₂ (1T)", "formula": "HfS2", "defect": "an adatom of As", "symbol": "As_ad", "series": ["Adatoms on monolayer HfS₂, with what is put in changing", "Monolayers with As as an adatom, with the host changing"], "method": "Plane-wave PAW DFT in our DFT code, on a free-standing monolayer that repeats only in its plane, with no symmetry and no vibrations. r²SCAN+rVV10 made 87 rough relaxations in a cell of 36 sites at one k-point, from different sites, remade bonds, random moves and net spins, and from the lowest neutral shapes among 120 relaxations in a learned potential. The search had no starts from the learned potential PET-MAD. In 3,051 other cases its starts gave a neutral form over 0.1 eV (4% of a typical gap) below the other first starts' in 1.0%, and such a form of another defect in 2.4%. That test covered only neutral states. r²SCAN+rVV10 relaxed the lowest few at each charge in the main cell of 108 sites at Γ, and HSE06, which has no dispersion here, relaxed the lowest few of those, and each charge's shape at the next. r²SCAN+rVV10 also tried HSE06's lowest. rev-vdW-DF2 relaxed only r²SCAN+rVV10's lowest, or failing that HSE06's. Each of these three functionals has its own lattice, which is held. Forces were brought under 0.025 eV/Å. The charges from −2 to +2 were tried. The screened hybrid is a single point on HSE06's structure. It is r²SCAN with a share of exact exchange that follows the sheet's calculated screening, from 10% at short range to 100% at long range. Spin–orbit coupling is only in the values that name it, which are single points with any moment along the normal. Each listed charge's lowest state in the main cell was tested by our DFT code's search for lower electronic states. A charged cell is corrected to a lone defect by our own form of the dielectric-slab correction (after Komsa and others, Phys. Rev. X 4, 031044), with r²SCAN+rVV10's static polarisabilities and the far atoms' potentials.", "lab_check_and_known_error": "This kind missed its lab check for levels, sites and ionisation energies, and passed it for the type of doping. The levels were measured by tunnelling in Mo and W dichalcogenides on substrates, while these sheets are free, and are themselves uncertain by 0.1 to 0.35 eV. With spin–orbit shifts added, HSE06's one-electron levels missed 21 measured depths by 0.30 eV on average (14% of the gap, against a mark of 10%), mostly by being shallower, and ordered 87% of clearly different pairs rightly. Its charge transition levels missed 12 by 0.29 eV (15%), the screened hybrid's by 0.27 (14%), and both ordered only 55% rightly. HSE06 had the measured type of doping in 24 of 26 cases, and the site, shape or spin in 10 of 14, some of them measured on thicker crystals, and two hosts' ionisation energies missed by 3% on average. Before doubtful measurements were set aside those were 25 of 29, 10 of 15 and, for three hosts, 6%. No formation energy was checked against a measurement. In r²SCAN+rVV10, and mostly in Mo and W dichalcogenides, a cell about twice as large moved formation energies and levels by 0.02 eV on average (under 1% of the mean energy or gap), though a shallow carrier's can move by 0.2. In that functional VASP repeated 49 formation energies to 0.02 eV on average (0.7% of their mean size), and 99 levels to under 0.01 eV (0.3% of the gap). In 59 cases from across this kind, a search with three times the starts found an HSE06 state that was over 0.1 eV lower (4% of a typical gap) at 10 of 195 charges, by up to 0.85 eV, though at none in a Mo or W dichalcogenide.", "definitions": "A defect counts as named while its guests stay near their sites and no other atom leaves its own by most of a bond. Other defects of the same atoms, such as swaps, weren't searched in full. Charge transition levels are thermodynamic, between the lowest shapes and spins found at each charge, and include the weakly screened energy of charging a sheet in vacuum. Of the band gaps, only the screened hybrid's and G₀W₀'s have that energy too, so a level just beyond another method's edge (a negative depth) can be inside a free sheet's gap. The screened hybrid's depths can be a few tenths of an eV too large, as its gap is mostly wider than G₀W₀'s and lacks spin–orbit coupling. A substrate or a dielectric would narrow the gap, and make donors and acceptors shallower. A carrier spreads over the cell if its mean weight on the outer half of the atoms is over 60% of that on all. A charge that is only such a carrier isn't counted, and a method that doesn't hold a charge has no value for its levels. A defect that is positive at mid-gap acts as a donor, and one that is negative as an acceptor, while a neutral one may still be a deep trap. There two charges are given where a level lies within 0.1 eV, and a neutral defect's spread carrier counts as given up. The screening length is 2π times the in-plane polarisability. One-electron levels are Kohn–Sham eigenvalues above that method's valence band, aligned by the far atoms with no charge correction. They're among the ten bands on either side of the last filled one, less those that spread over the cell. Without spin or spin–orbit coupling each holds two electrons. HSE06's solid reservoirs have r²SCAN+rVV10's cells, which are scaled to its own minimum unless they hold layers, chains or molecules. In a limit that is rich in one of the host's elements, the monolayer sets the other's, and no further compound is considered. A method in which the monolayer is unstable against its elements has no such limits. Heights count from the bent sheet, and nearest atoms are in Å from the defect's middle, with z along the normal. Moments are Hirshfeld's. A small v is a vacancy.", "notes": ["At the charge -2, r²SCAN+rVV10 didn't hold a further electron at the defect.", "The charge +3 wasn't tried, and may be stable too."], "host_values": {"lattice_constants_Å": {"HSE06": [3.649], "r²SCAN+rVV10": [3.633], "rev-vdW-DF2": [3.629]}, "bonds_in_HSE06_Å": {"Hf–S": [2.55]}, "band_gap_eV": {"HSE06": 2.18, "screened hybrid": 3.05, "r²SCAN+rVV10": 1.63, "rev-vdW-DF2": 1.22, "r²SCAN+rVV10 with spin–orbit coupling": 1.56, "G₀W₀ from r²SCAN, on HSE06's structure": 3.04}, "valence_band_from_the_vacuum_eV": {"HSE06": -7.06, "screened hybrid": -7.5, "r²SCAN+rVV10": -6.71, "rev-vdW-DF2": -6.52, "r²SCAN+rVV10 with spin–orbit coupling": -6.64}, "static_screening_length_in_r²SCAN+rVV10_Å": 101.8, "carriers_trapped_by_the_perfect_sheet": {"about": "In the same cells and methods, the sheet with no defect was searched for a pair of holes or of electrons that traps itself, from joined atoms and broken bonds, and in HSE06 for a single carrier, from a few distortions. A positive depth means that they are lower trapped than in the band, and a negative one that the state is metastable. No barrier to trapping was calculated, and none of this was checked against a measurement.", "states": [{"carriers": "two holes", "structure_in_HSE06": "Of the host's atoms, these have drawn together: S–S from 3.65 to 2.09 Å. Of the host's atoms, these have drawn apart: Hf–S from 2.55 to 3.66 Å (×2). The sheet bends by 0.2 Å across the cell.", "transition": "(+2/0)", "above_the_valence_band_eV": {"HSE06": -0.27, "screened hybrid": 0.06, "r²SCAN+rVV10": -0.7}}]}, "formation_energy_eV_per_formula_unit": {"HSE06": -5.32, "r²SCAN+rVV10": -5.21, "rev-vdW-DF2": -4.72}}, "formation_energy_when_neutral_eV": {"from solid As (R-3m)": {"HSE06": 2.15, "r²SCAN+rVV10": 2.2, "rev-vdW-DF2": 2.07}}, "energy_released_as_the_free_neutral_atom_joins_the_sheet_eV": {"HSE06": 0.59, "r²SCAN+rVV10": 0.86, "rev-vdW-DF2": 1.12}, "charge_with_the_Fermi_level_at_mid_gap": {"HSE06": "+1", "screened hybrid": "+1", "r²SCAN+rVV10": "+1", "rev-vdW-DF2": "+1"}, "charges_stable_within_the_gap": {"HSE06": [2, 1, 0, -1], "screened hybrid": [2, 1, 0, -1]}, "charge_transition_levels": [{"transition": "(+2/+1)", "from_the_vacuum_eV": {"HSE06": -6.46, "screened hybrid": -6.47, "r²SCAN+rVV10": -6.45, "rev-vdW-DF2": -6.56, "r²SCAN+rVV10 with spin–orbit coupling": -6.45}, "above_the_valence_band_eV": {"HSE06": 0.6, "screened hybrid": 1.03, "r²SCAN+rVV10": 0.26, "rev-vdW-DF2": -0.04, "r²SCAN+rVV10 with spin–orbit coupling": 0.19}, "below_the_conduction_band_eV": {"HSE06": 1.58, "screened hybrid": 2.03, "r²SCAN+rVV10": 1.36, "rev-vdW-DF2": 1.27, "r²SCAN+rVV10 with spin–orbit coupling": 1.37}}, {"transition": "(+1/0)", "from_the_vacuum_eV": {"HSE06": -5.63, "screened hybrid": -5.73, "r²SCAN+rVV10": -5.68, "rev-vdW-DF2": -5.64, "r²SCAN+rVV10 with spin–orbit coupling": -5.68}, "above_the_valence_band_eV": {"HSE06": 1.42, "screened hybrid": 1.77, "r²SCAN+rVV10": 1.03, "rev-vdW-DF2": 0.88, "r²SCAN+rVV10 with spin–orbit coupling": 0.96}, "below_the_conduction_band_eV": {"HSE06": 0.76, "screened hybrid": 1.29, "r²SCAN+rVV10": 0.6, "rev-vdW-DF2": 0.35, "r²SCAN+rVV10 with spin–orbit coupling": 0.6}}, {"transition": "(0/-1)", "from_the_vacuum_eV": {"HSE06": -5.31, "screened hybrid": -5.3, "r²SCAN+rVV10": -5.29, "rev-vdW-DF2": -5.5, "r²SCAN+rVV10 with spin–orbit coupling": -5.28}, "above_the_valence_band_eV": {"HSE06": 1.74, "screened hybrid": 2.2, "r²SCAN+rVV10": 1.42, "rev-vdW-DF2": 1.02, "r²SCAN+rVV10 with spin–orbit coupling": 1.36}, "below_the_conduction_band_eV": {"HSE06": 0.44, "screened hybrid": 0.86, "r²SCAN+rVV10": 0.21, "rev-vdW-DF2": 0.2, "r²SCAN+rVV10 with spin–orbit coupling": 0.2}}], "agreement_of_the_methods": "HSE06, r²SCAN+rVV10 and rev-vdW-DF2 agree on the sign of the formation energy from the elements, and span 0.13 eV, or 6% of the largest. HSE06, screened hybrid, r²SCAN+rVV10 and rev-vdW-DF2 agree on its charge at mid-gap. From the vacuum, the 4 functionals' (+2/+1) levels span 0.11 eV, or 5% of HSE06's gap. From the vacuum, the 4 functionals' (+1/0) levels span 0.10 eV, or 5% of HSE06's gap. From the vacuum, the 4 functionals' (0/-1) levels span 0.21 eV, or 10% of HSE06's gap.", "states": [{"charge": 2, "method": "HSE06", "net_spin_μB": 1, "structure": "One As lies 1.53 Å beyond the sheet's outer plane of atoms, bridging two atoms, with 2 S at 2.27 Å and 1 Hf at 3.35 Å. The sheet bends by 0.2 Å across the cell.", "largest_moments_μB": ["As 0.73", "S 0.05", "S 0.05"], "Bader_charges_e": ["As +0.83"], "one_electron_levels_in_the_gap_eV": {"HSE06": ["0.02: up, filled, 66% on S, 28% on As, 6% on Hf", "1.89: down, empty, 50% on As, 31% on S, 19% on Hf"], "r²SCAN+rVV10 with spin–orbit coupling": ["1.26: empty"]}, "charge_correction_eV": 2.07, "nearest_atoms": ["As 0.00 0.00 2.84", "S 1.70 -0.20 1.34", "S -1.70 -0.20 1.34", "S 0.00 2.94 1.24", "Hf 0.00 0.97 -0.37", "S 0.00 -3.32 1.31"]}, {"charge": 1, "method": "HSE06", "net_spin_μB": 0, "structure": "One As lies 1.39 Å beyond the sheet's outer plane of atoms, bridging two atoms, with 2 S at 2.30 Å and 1 Hf at 2.72 Å.", "Bader_charges_e": ["As +0.47"], "one_electron_levels_in_the_gap_eV": {"HSE06": ["0.46: filled, 42% on S, 39% on As, 19% on Hf"], "r²SCAN+rVV10 with spin–orbit coupling": ["0.34 (×2): filled"]}, "charge_correction_eV": 0.53, "nearest_atoms": ["As 0.00 0.00 2.89", "S 1.81 -0.58 1.60", "S -1.81 -0.58 1.60", "Hf 0.00 0.82 0.29", "S 0.00 3.04 1.48", "S 0.00 -3.59 1.39"], "next_states_found": [{"higher_by_eV": {"HSE06": 0.16}, "net_spin_μB": 2, "structure": "One As lies 2.21 Å beyond the sheet's outer plane of atoms, in line with a site of S along the normal, with 1 S at 2.23 Å."}]}, {"charge": 0, "method": "HSE06", "net_spin_μB": 1, "structure": "One As lies 1.60 Å beyond the sheet's outer plane of atoms, with 1 S at 2.23 Å and 1 Hf at 2.74 Å. The sheet bends by 0.2 Å across the cell.", "largest_moments_μB": ["As 0.76", "S 0.07"], "Bader_charges_e": ["As +0.15"], "one_electron_levels_in_the_gap_eV": {"HSE06": ["0.45: up, filled, 41% on As, 36% on S, 23% on Hf", "0.55: up, filled, 63% on As, 29% on S, 8% on Hf", "0.63: down, filled, 41% on As, 33% on S, 26% on Hf"], "r²SCAN+rVV10 with spin–orbit coupling": ["0.32: filled", "0.42: filled", "0.51: filled"]}, "nearest_atoms": ["As 0.00 0.00 3.21", "S -1.39 -0.80 1.65", "Hf 0.69 0.40 0.59", "S 2.73 -0.74 1.65", "S 0.72 2.74 1.65"], "next_states_found": [{"higher_by_eV": {"HSE06": 0.49}, "net_spin_μB": 1, "structure": "One As lies 1.38 Å beyond the sheet's outer plane of atoms, bridging two atoms, with 2 S at 2.29 Å and 1 Hf at 2.73 Å."}, {"higher_by_eV": {"HSE06": 0.54}, "net_spin_μB": 1, "structure": "One As lies 0.96 Å beyond the sheet's outer plane of atoms, with 1 S at 2.24 Å and 2 Hf at 2.79 and 2.81 Å. The sheet bends by 0.3 Å across the cell."}]}, {"charge": -1, "method": "HSE06", "net_spin_μB": 0, "structure": "One As lies 1.05 Å beyond the sheet's outer plane of atoms, with 1 S at 2.23 Å and 2 Hf at 2.71 Å. The sheet bends by 0.4 Å across the cell.", "Bader_charges_e": ["As -0.18"], "one_electron_levels_in_the_gap_eV": {"HSE06": ["0.39: filled, 40% on S, 36% on As, 25% on Hf", "0.56: filled, 39% on S, 34% on As, 27% on Hf"], "r²SCAN+rVV10 with spin–orbit coupling": ["0.24 (×2): filled", "0.43 (×2): filled"]}, "charge_correction_eV": 0.45, "nearest_atoms": ["As 0.00 0.00 2.81", "S 1.75 1.01 1.88", "Hf -0.54 1.66 0.74", "Hf 1.17 -1.31 0.74", "S -2.75 0.63 1.78", "S -0.83 -2.70 1.78", "S -0.50 -0.29 -0.88", "Hf -2.45 -1.42 0.28"]}], "lowest_neutral_shapes_of_the_search": [{"method": "r²SCAN+rVV10, roughly, in the small cell", "above_the_lowest_eV": 0.0, "net_spin_μB": 1, "structure": "One As lies 1.58 Å beyond the sheet's outer plane of atoms, with 1 S at 2.22 Å and 1 Hf at 2.74 Å."}, {"method": "r²SCAN+rVV10, roughly, in the small cell", "above_the_lowest_eV": 0.17, "net_spin_μB": 1, "structure": "One As lies 1.34 Å beyond the sheet's outer plane of atoms, in a hollow, with 2 S at 2.42 and 2.44 Å and 1 Hf at 2.63 Å."}], "run_times": ["r²SCAN+rVV10 single point in our DFT code (36 atoms): 14 s on 4 vCPUs (AMD EPYC).", "r²SCAN+rVV10 rough relaxations of the search, up to eight in turn, in our DFT code, 16 runs (37 atoms): 95 to 2,158 s each on 4 vCPUs (AMD EPYC 9755).", "relaxations with a learned potential, and not DFT (37 atoms): 8 s on one shared H100.", "r²SCAN+rVV10 single point in our DFT code, 6 runs (108 to 109 atoms): 43 to 234 s each on 16 vCPUs (AMD EPYC, AMD EPYC 9755).", "r²SCAN+rVV10 relaxation in our DFT code, 10 runs (109 atoms): 181 to 774 s each on 16 vCPUs (AMD EPYC 9755).", "HSE06 single point in our DFT code (108 atoms): 17 s on one H200.", "HSE06 relaxation in our DFT code, 11 runs (109 atoms): 14 to 29 s each on one H100.", "HSE06 search for a lower electronic state in our DFT code, 4 runs (109 atoms): 32 to 54 s each on one H100.", "r²SCAN+rVV10 search for a lower electronic state in our DFT code, 4 runs (109 atoms): 399 to 839 s each on 16 vCPUs (AMD EPYC 9755).", "screened hybrid single point in our DFT code (108 atoms): 38 s on one H200.", "screened hybrid single point with a search for a lower electronic state in our DFT code, 4 runs (109 atoms): 47 to 93 s each on one H100.", "rev-vdW-DF2 single point in our DFT code (108 atoms): 30 s on 16 vCPUs (AMD EPYC).", "rev-vdW-DF2 relaxation with a search for a lower electronic state in our DFT code, 4 runs (109 atoms): 132 to 639 s each on 16 vCPUs (AMD EPYC 9755).", "r²SCAN+rVV10 spin–orbit single point in our DFT code (108 atoms): 22 s on one H100.", "r²SCAN+rVV10 spin–orbit single point with a search for a lower electronic state in our DFT code, 4 runs (109 atoms): 22 to 34 s each on one H100."]}